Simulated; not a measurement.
{"formula": "Y2(CN2)3", "space_group": "R-3c", "property": "spin–orbit splittings at the band edges", "method": {"name": "r²SCAN with spin–orbit coupling", "program": "dft", "known_error": "In our tests on 11 semiconductors with no atom heavier than tellurium, r²SCAN's split-off energies were typically 5% under the measured ones (in Carrier and Wei, arXiv:cond-mat/0403409), while its gaps are usually too narrow, and its spin splittings have had only one test against measurement (Sakano et al., arXiv:1205.3005)."}, "notes": ["The bands, and so the gap, were made self-consistent with spin–orbit coupling, with no atom moved.", "The crystal has an inversion, which with time reversal keeps every level twofold, so no band's spins are split.", "Coordinates of k are in the reciprocal axes of the conventional cell.", "The remaining notes are on the crystal's structure and ground state.", "The gap in r²SCAN is typically 20 to 30% too narrow, by our tests."], "values": {"r²SCAN_gap_without_the_coupling_eV": 4.4, "r²SCAN_gap_with_the_coupling_eV": 4.4, "valence_top_at": "near k = (0.11, 0.44, 1)", "conduction_bottom_at": "near k = (0.21, 0, 0.46)", "valence_spin_splitting_meV": 0, "valence_spin_splitting_coefficient_α_eV_Å": 0, "conduction_spin_splitting_meV": 0, "conduction_spin_splitting_coefficient_α_eV_Å": 0}, "structure": {"cell": {"a": 6.451, "c": 29.738}, "sites": [["Y", "12c", 0, 0, 0.1635], ["C", "18e", 0.2926, 0, 0.25], ["N", "36f", 0.0065, 0.4143, 0.9553]], "relaxed_in": "r²SCAN", "starting_structure": "a calculated one from the Materials Project"}, "ground_state": {"method": "r²SCAN", "program": "dft", "energy_above_hull_meV_per_atom": 7, "magnetic_order": "none"}, "notes_on_the_results": {"notes": ["Without the coupling, neither edge is a threefold level that lies clear of the other bands, so no split-off energy is given.", "The remaining notes are on the crystal's structure and ground state.", "The crystal lies 7 meV per atom above another structure of this formula, one built by analogy with a form of Tm₂C₃N₆, in space group C2/m."]}, "run_times": {"this_property": ["r²SCAN+SOC single point with band energies (22 atoms, 36 k-points, with a search for the band edges over many further k-points): 8 s on 16 vCPUs (AMD EPYC)."]}}